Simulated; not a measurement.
{"series": "dissociative adsorption, as the face changes (reaction: AsH₂C(CH₃)₃(g) → AsHC(CH₃)₃* + H*; crystal: InP; cover of the other sites: none)", "what_changes": "the face", "about": "These values are gathered from the members' own records, and the series may have further members that aren't given here. A pair of members is compared in the methods that have both. The methods disagree on it if two put it in opposite orders, each by more than any stated margin, and it's otherwise too close to tell if one is within that margin. Signs are counted likewise. A percentage is null where the mean size is within the margin. Agreement between methods doesn't show that they're right.", "quantities": [{"quantity": "the barrier from the lowest earlier minimum on the surface to the saddle, in eV", "methods_and_checks": ["Plane-wave PAW DFT on slabs in the DFT code, with no zero-point terms. A learned potential proposed the structures, r²SCAN+rVV10 converged them, and any other method is a single point on those. This sort of step missed our check against measurements. Against 3 measured activation energies of hydrides' and HCl's sticking on Si(001) and Ge(001), with zero-point terms added and the lowest of our mechanisms for each, r²SCAN+rVV10 was off by 0.33 eV on average (98% of their mean size), and too low in each. On the same structures the error was 0.26 eV (77%) in HSE06-D3(BJ), 0.21 eV (62%) in rev-vdW-DF2, 0.19 eV (57%) in RPBE. An apparent activation energy of sticking is only a rough measure of the saddle's energy from the gas. RPBE has no dispersion term, so can put a state that dispersion binds, as it does a large adsorbed molecule, far too high. The methods' agreement is therefore also counted without it."], "members": [{"member": "(001)-2×4 with mixed dimers, at the two atoms of one dimer (bare In and bare P)", "r²SCAN+rVV10": 1.0, "HSE06-D3(BJ)": 1.14, "rev-vdW-DF2": 0.96, "RPBE": 0.54, "ωB97M-V": 1.35}, {"member": "(111)A-2×2, at two bonded surface atoms (bare In and bare P)", "r²SCAN+rVV10": 0.91, "HSE06-D3(BJ)": 0.97, "rev-vdW-DF2": 0.89, "RPBE": 0.9, "ωB97M-V": 1.27}], "agreement": {"margin": 0.03, "all methods but RPBE": {"on_each_member's_sign": {"agree": 2, "disagree": 0}, "on_each_pair's_order": {"agree": 1, "disagree": 0}}, "all methods": {"on_each_member's_sign": {"agree": 2, "disagree": 0}, "on_each_pair's_order": {"agree": 0, "disagree": 1}}, "HSE06-D3(BJ) against r²SCAN+rVV10": {"on_each_member's_sign": {"agree": 2, "disagree": 0}, "on_each_pair's_order": {"agree": 1, "disagree": 0}, "mean_difference": 0.1, "mean_absolute_difference_as_percent_of_the_mean_size": 10.5, "mean_absolute_difference_in_changes_between_members_as_percent_of_their_mean_size": 88.9}, "rev-vdW-DF2 against r²SCAN+rVV10": {"on_each_member's_sign": {"agree": 2, "disagree": 0}, "on_each_pair's_order": {"agree": 1, "disagree": 0}, "mean_difference": -0.03, "mean_absolute_difference_as_percent_of_the_mean_size": 3.1, "mean_absolute_difference_in_changes_between_members_as_percent_of_their_mean_size": 22.2}, "ωB97M-V against r²SCAN+rVV10": {"on_each_member's_sign": {"agree": 2, "disagree": 0}, "on_each_pair's_order": {"agree": 1, "disagree": 0}, "mean_difference": 0.355, "mean_absolute_difference_as_percent_of_the_mean_size": 37.2, "mean_absolute_difference_in_changes_between_members_as_percent_of_their_mean_size": 11.1}, "RPBE against r²SCAN+rVV10": {"on_each_member's_sign": {"agree": 2, "disagree": 0}, "on_each_pair's_order": {"agree": 0, "disagree": 1}, "mean_difference": -0.235, "mean_absolute_difference_as_percent_of_the_mean_size": 24.6, "mean_absolute_difference_in_changes_between_members_as_percent_of_their_mean_size": 500.0}}}, {"quantity": "the largest rise on the whole way from the reactants to the products, any desorption included, in eV", "methods_and_checks": ["Plane-wave PAW DFT on slabs in the DFT code, with no zero-point terms. A learned potential proposed the structures, r²SCAN+rVV10 converged them, and any other method is a single point on those. This sort of step missed our check against measurements. Against 3 measured activation energies of hydrides' and HCl's sticking on Si(001) and Ge(001), with zero-point terms added and the lowest of our mechanisms for each, r²SCAN+rVV10 was off by 0.33 eV on average (98% of their mean size), and too low in each. On the same structures the error was 0.26 eV (77%) in HSE06-D3(BJ), 0.21 eV (62%) in rev-vdW-DF2, 0.19 eV (57%) in RPBE. An apparent activation energy of sticking is only a rough measure of the saddle's energy from the gas. RPBE has no dispersion term, so can put a state that dispersion binds, as it does a large adsorbed molecule, far too high. The methods' agreement is therefore also counted without it."], "members": [{"member": "(001)-2×4 with mixed dimers, at the two atoms of one dimer (bare In and bare P)", "r²SCAN+rVV10": 1.0, "HSE06-D3(BJ)": 1.14, "rev-vdW-DF2": 0.96, "RPBE": 0.59, "ωB97M-V": 1.35}, {"member": "(111)A-2×2, at two bonded surface atoms (bare In and bare P)", "r²SCAN+rVV10": 0.91, "HSE06-D3(BJ)": 0.97, "rev-vdW-DF2": 0.89, "RPBE": 0.9, "ωB97M-V": 1.27}], "agreement": {"margin": 0.03, "all methods but RPBE": {"on_each_member's_sign": {"agree": 2, "disagree": 0}, "on_each_pair's_order": {"agree": 1, "disagree": 0}}, "all methods": {"on_each_member's_sign": {"agree": 2, "disagree": 0}, "on_each_pair's_order": {"agree": 0, "disagree": 1}}, "HSE06-D3(BJ) against r²SCAN+rVV10": {"on_each_member's_sign": {"agree": 2, "disagree": 0}, "on_each_pair's_order": {"agree": 1, "disagree": 0}, "mean_difference": 0.1, "mean_absolute_difference_as_percent_of_the_mean_size": 10.5, "mean_absolute_difference_in_changes_between_members_as_percent_of_their_mean_size": 88.9}, "rev-vdW-DF2 against r²SCAN+rVV10": {"on_each_member's_sign": {"agree": 2, "disagree": 0}, "on_each_pair's_order": {"agree": 1, "disagree": 0}, "mean_difference": -0.03, "mean_absolute_difference_as_percent_of_the_mean_size": 3.1, "mean_absolute_difference_in_changes_between_members_as_percent_of_their_mean_size": 22.2}, "ωB97M-V against r²SCAN+rVV10": {"on_each_member's_sign": {"agree": 2, "disagree": 0}, "on_each_pair's_order": {"agree": 1, "disagree": 0}, "mean_difference": 0.355, "mean_absolute_difference_as_percent_of_the_mean_size": 37.2, "mean_absolute_difference_in_changes_between_members_as_percent_of_their_mean_size": 11.1}, "RPBE against r²SCAN+rVV10": {"on_each_member's_sign": {"agree": 2, "disagree": 0}, "on_each_pair's_order": {"agree": 0, "disagree": 1}, "mean_difference": -0.21, "mean_absolute_difference_as_percent_of_the_mean_size": 22.0, "mean_absolute_difference_in_changes_between_members_as_percent_of_their_mean_size": 444.4}}}, {"quantity": "the saddle's energy from the gas, in eV", "methods_and_checks": ["Plane-wave PAW DFT on slabs in the DFT code, with no zero-point terms. A learned potential proposed the structures, r²SCAN+rVV10 converged them, and any other method is a single point on those. This sort of step missed our check against measurements. Against 3 measured activation energies of hydrides' and HCl's sticking on Si(001) and Ge(001), with zero-point terms added and the lowest of our mechanisms for each, r²SCAN+rVV10 was off by 0.33 eV on average (98% of their mean size), and too low in each. On the same structures the error was 0.26 eV (77%) in HSE06-D3(BJ), 0.21 eV (62%) in rev-vdW-DF2, 0.19 eV (57%) in RPBE. An apparent activation energy of sticking is only a rough measure of the saddle's energy from the gas. RPBE has no dispersion term, so can put a state that dispersion binds, as it does a large adsorbed molecule, far too high. The methods' agreement is therefore also counted without it."], "members": [{"member": "(001)-2×4 with mixed dimers, at the two atoms of one dimer (bare In and bare P)", "r²SCAN+rVV10": 0.1, "HSE06-D3(BJ)": 0.03, "rev-vdW-DF2": 0.22, "RPBE": 0.59, "ωB97M-V": 0.42}, {"member": "(111)A-2×2, at two bonded surface atoms (bare In and bare P)", "r²SCAN+rVV10": 0.19, "HSE06-D3(BJ)": 0.08, "rev-vdW-DF2": 0.3, "RPBE": 0.91, "ωB97M-V": 0.52}], "agreement": {"margin": 0.03, "all methods but RPBE": {"on_each_member's_sign": {"agree": 1, "disagree": 0, "too_close_to_tell": 1}, "on_each_pair's_order": {"agree": 1, "disagree": 0}}, "all methods": {"on_each_member's_sign": {"agree": 1, "disagree": 0, "too_close_to_tell": 1}, "on_each_pair's_order": {"agree": 1, "disagree": 0}}, "HSE06-D3(BJ) against r²SCAN+rVV10": {"on_each_member's_sign": {"agree": 1, "disagree": 0, "too_close_to_tell": 1}, "on_each_pair's_order": {"agree": 1, "disagree": 0}, "mean_difference": -0.09, "mean_absolute_difference_as_percent_of_the_mean_size": 62.1, "mean_absolute_difference_in_changes_between_members_as_percent_of_their_mean_size": 44.4}, "rev-vdW-DF2 against r²SCAN+rVV10": {"on_each_member's_sign": {"agree": 2, "disagree": 0}, "on_each_pair's_order": {"agree": 1, "disagree": 0}, "mean_difference": 0.115, "mean_absolute_difference_as_percent_of_the_mean_size": 79.3, "mean_absolute_difference_in_changes_between_members_as_percent_of_their_mean_size": 11.1}, "ωB97M-V against r²SCAN+rVV10": {"on_each_member's_sign": {"agree": 2, "disagree": 0}, "on_each_pair's_order": {"agree": 1, "disagree": 0}, "mean_difference": 0.325, "mean_absolute_difference_as_percent_of_the_mean_size": 224.1, "mean_absolute_difference_in_changes_between_members_as_percent_of_their_mean_size": 11.1}, "RPBE against r²SCAN+rVV10": {"on_each_member's_sign": {"agree": 2, "disagree": 0}, "on_each_pair's_order": {"agree": 1, "disagree": 0}, "mean_difference": 0.605, "mean_absolute_difference_as_percent_of_the_mean_size": 417.2, "mean_absolute_difference_in_changes_between_members_as_percent_of_their_mean_size": 255.6}}}, {"quantity": "the adsorption energy, in eV", "methods_and_checks": ["Plane-wave PAW DFT on slabs in the DFT code, with no zero-point terms. A learned potential proposed the structures, r²SCAN+rVV10 converged them, and any other method is a single point on those. This sort of step missed our check against measurements. Against 3 measured activation energies of hydrides' and HCl's sticking on Si(001) and Ge(001), with zero-point terms added and the lowest of our mechanisms for each, r²SCAN+rVV10 was off by 0.33 eV on average (98% of their mean size), and too low in each. On the same structures the error was 0.26 eV (77%) in HSE06-D3(BJ), 0.21 eV (62%) in rev-vdW-DF2, 0.19 eV (57%) in RPBE. An apparent activation energy of sticking is only a rough measure of the saddle's energy from the gas. RPBE has no dispersion term, so can put a state that dispersion binds, as it does a large adsorbed molecule, far too high. The methods' agreement is therefore also counted without it."], "members": [{"member": "(001)-2×4 with mixed dimers, at the two atoms of one dimer (bare In and bare P)", "r²SCAN+rVV10": -0.91, "HSE06-D3(BJ)": -1.11, "rev-vdW-DF2": -0.74, "RPBE": 0.05, "ωB97M-V": -0.94}, {"member": "(111)A-2×2, at two bonded surface atoms (bare In and bare P)", "r²SCAN+rVV10": -0.72, "HSE06-D3(BJ)": -0.89, "rev-vdW-DF2": -0.59, "RPBE": 0.01, "ωB97M-V": -0.74}], "agreement": {"margin": 0.03, "all methods but RPBE": {"on_each_member's_sign": {"agree": 2, "disagree": 0}, "on_each_pair's_order": {"agree": 1, "disagree": 0}}, "all methods": {"on_each_member's_sign": {"agree": 0, "disagree": 1, "too_close_to_tell": 1}, "on_each_pair's_order": {"agree": 0, "disagree": 1}}, "HSE06-D3(BJ) against r²SCAN+rVV10": {"on_each_member's_sign": {"agree": 2, "disagree": 0}, "on_each_pair's_order": {"agree": 1, "disagree": 0}, "mean_difference": -0.185, "mean_absolute_difference_as_percent_of_the_mean_size": 22.7, "mean_absolute_difference_in_changes_between_members_as_percent_of_their_mean_size": 15.8}, "rev-vdW-DF2 against r²SCAN+rVV10": {"on_each_member's_sign": {"agree": 2, "disagree": 0}, "on_each_pair's_order": {"agree": 1, "disagree": 0}, "mean_difference": 0.15, "mean_absolute_difference_as_percent_of_the_mean_size": 18.4, "mean_absolute_difference_in_changes_between_members_as_percent_of_their_mean_size": 21.1}, "ωB97M-V against r²SCAN+rVV10": {"on_each_member's_sign": {"agree": 2, "disagree": 0}, "on_each_pair's_order": {"agree": 1, "disagree": 0}, "mean_difference": -0.025, "mean_absolute_difference_as_percent_of_the_mean_size": 3.1, "mean_absolute_difference_in_changes_between_members_as_percent_of_their_mean_size": 5.3}, "RPBE against r²SCAN+rVV10": {"on_each_member's_sign": {"agree": 0, "disagree": 1, "too_close_to_tell": 1}, "on_each_pair's_order": {"agree": 0, "disagree": 1}, "mean_difference": 0.845, "mean_absolute_difference_as_percent_of_the_mean_size": 103.7, "mean_absolute_difference_in_changes_between_members_as_percent_of_their_mean_size": 121.1}}}, {"quantity": "the reaction energy, in eV", "methods_and_checks": ["Plane-wave PAW DFT on slabs in the DFT code, with no zero-point terms. A learned potential proposed the structures, r²SCAN+rVV10 converged them, and any other method is a single point on those. This sort of step missed our check against measurements. Against 3 measured activation energies of hydrides' and HCl's sticking on Si(001) and Ge(001), with zero-point terms added and the lowest of our mechanisms for each, r²SCAN+rVV10 was off by 0.33 eV on average (98% of their mean size), and too low in each. On the same structures the error was 0.26 eV (77%) in HSE06-D3(BJ), 0.21 eV (62%) in rev-vdW-DF2, 0.19 eV (57%) in RPBE. An apparent activation energy of sticking is only a rough measure of the saddle's energy from the gas. RPBE has no dispersion term, so can put a state that dispersion binds, as it does a large adsorbed molecule, far too high. The methods' agreement is therefore also counted without it."], "members": [{"member": "(001)-2×4 with mixed dimers, at the two atoms of one dimer (bare In and bare P)", "r²SCAN+rVV10": -1.14, "HSE06-D3(BJ)": -1.28, "rev-vdW-DF2": -0.99, "RPBE": -0.48, "ωB97M-V": -1.19}, {"member": "(111)A-2×2, at two bonded surface atoms (bare In and bare P)", "r²SCAN+rVV10": -0.95, "HSE06-D3(BJ)": -1.14, "rev-vdW-DF2": -0.79, "RPBE": -0.21, "ωB97M-V": -0.99}], "agreement": {"margin": 0.03, "all methods but RPBE": {"on_each_member's_sign": {"agree": 2, "disagree": 0}, "on_each_pair's_order": {"agree": 1, "disagree": 0}}, "all methods": {"on_each_member's_sign": {"agree": 2, "disagree": 0}, "on_each_pair's_order": {"agree": 1, "disagree": 0}}, "HSE06-D3(BJ) against r²SCAN+rVV10": {"on_each_member's_sign": {"agree": 2, "disagree": 0}, "on_each_pair's_order": {"agree": 1, "disagree": 0}, "mean_difference": -0.165, "mean_absolute_difference_as_percent_of_the_mean_size": 15.8, "mean_absolute_difference_in_changes_between_members_as_percent_of_their_mean_size": 26.3}, "rev-vdW-DF2 against r²SCAN+rVV10": {"on_each_member's_sign": {"agree": 2, "disagree": 0}, "on_each_pair's_order": {"agree": 1, "disagree": 0}, "mean_difference": 0.155, "mean_absolute_difference_as_percent_of_the_mean_size": 14.8, "mean_absolute_difference_in_changes_between_members_as_percent_of_their_mean_size": 5.3}, "ωB97M-V against r²SCAN+rVV10": {"on_each_member's_sign": {"agree": 2, "disagree": 0}, "on_each_pair's_order": {"agree": 1, "disagree": 0}, "mean_difference": -0.045, "mean_absolute_difference_as_percent_of_the_mean_size": 4.3, "mean_absolute_difference_in_changes_between_members_as_percent_of_their_mean_size": 5.3}, "RPBE against r²SCAN+rVV10": {"on_each_member's_sign": {"agree": 2, "disagree": 0}, "on_each_pair's_order": {"agree": 1, "disagree": 0}, "mean_difference": 0.7, "mean_absolute_difference_as_percent_of_the_mean_size": 67.0, "mean_absolute_difference_in_changes_between_members_as_percent_of_their_mean_size": 42.1}}}]}